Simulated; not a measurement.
{"formula": "K2AgAsBr6", "space_group": "R-3", "property": "band gap", "method": {"name": "HSE06, without phonons or spin–orbit coupling, but for the values that name the coupling", "program": "dft", "known_error": "In our tests on 80 compounds of Cu or Ag, HSE06 missed the measured gap by 0.35 eV on average, and was usually too narrow."}, "notes": ["HSE06's band edges were sought on its k-mesh, at points where the ground state's bands lie at or near their edges, and where its own levels pointed to a narrower gap. So a place that symmetry doesn't fix is usually taken from those bands, and is only rough.", "Coordinates of k are in the reciprocal axes of the conventional cell."], "structure": {"cell": {"a": 7.643, "c": 17.87}, "sites": [["K", "6c", 0, 0, 0.2491], ["Ag", "3a", 0, 0, 0], ["As", "3b", 0, 0, 0.5], ["Br", "18f", 0.0133, 0.4352, 0.2505]], "relaxed_in": "r²SCAN+rVV10", "starting_structure": "a calculated one from the Alexandria database"}, "values": {"band_gap_eV": 1.91, "gap_type": "indirect", "valence_top_at": "zone-boundary point k = (0, 0.5, 1)", "conduction_bottom_at": "zone-boundary point k = (0.5, 0, 0.5)", "least_direct_gap_eV": 2.85, "least_direct_gap_at": "near k = (0.11, 0.17, 1.44)", "band_gap_with_spin_orbit_eV": 1.89}, "ground_state": {"method": "r²SCAN+rVV10", "program": "dft", "energy_above_hull_meV_per_atom": 15, "band_gap_eV": 1.39, "magnetic_order": "none"}, "notes_on_the_results": {"notes": ["The gap with spin–orbit coupling is HSE06's, less the 0.02 eV that the coupling takes from the gap in r²SCAN on this structure.", "The remaining notes are on the crystal's structure and ground state.", "The crystal's relaxation began in space group R3 with 10 atoms in the primitive cell, and ended within 0.03 Å of the higher symmetry of space group R-3."]}, "run_times": {"this_property": ["HSE06 single point with band energies (10 atoms, 4×4×4 k-mesh, bands at 2 k-points): 59 s on 16 vCPUs (Intel Xeon).", "r²SCAN single point, 2 runs (10 atoms): 6 s (3×3×3 k-mesh) and 31 s (5×5×5 k-mesh) on 4 vCPUs (Intel Xeon).", "r²SCAN single point with band energies, 3 runs (10 atoms, 3×3×3 k-mesh): from 10 s (bands at 15 k-points) to 28 s (bands at 42 k-points) on 4 vCPUs (Intel Xeon), summing to 54 s.", "r²SCAN+SOC single point with band energies (10 atoms, 3×3×3 k-mesh, with a search for the band edges over many further k-points): 11 s on 16 vCPUs (Intel Xeon).", "Together these used 25 vCPU-minutes.", "Of these, the runs added for a study of the band edges with spin–orbit coupling (methods run: r²SCAN, r²SCAN+SOC) used 9.0 vCPU-minutes.", "A calculation may also rest on runs that weren't added for it."]}}